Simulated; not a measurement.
{"series": "Grain boundaries in Co (fcc): symmetric tilt about [-111]", "what_changes": "the tilt angle, which is 0° on (110)", "about": "These values are gathered from the members' own records, and the series may have further members that aren't given here. A pair of members is compared in the methods that have both. The methods disagree on it if two put it in opposite orders, each by more than any stated margin, and it's otherwise too close to tell if one is within that margin. Signs are counted likewise. A percentage is null where the mean size is within the margin. Agreement between methods doesn't show that they're right.", "quantities": [{"quantity": "the boundary's energy, in J/m²", "methods_and_checks": ["DFT at 0 K in the DFT code, on the lowest form that a search with potentials found, but for any that was set aside. The parted faces keep the boundary's repeat, with no larger reconstruction, and may keep part of the boundary. This sort missed its lab check, of clean boundaries in metals. The median of three of our higher-energy boundaries stood for a polycrystal. The energies were measured hot, and ours are at 0 K. Works of separation are unchecked."], "members": [{"member": "27.8°, Σ13 (431)[-111] symmetric tilt boundary"}, {"member": "38.2°, Σ7 (321)[-111] symmetric tilt boundary"}, {"member": "60.0°, Σ3 (112)[1-10] symmetric tilt boundary"}]}, {"quantity": "the work of separation, in J/m²", "methods_and_checks": ["DFT at 0 K in the DFT code, on the lowest form that a search with potentials found, but for any that was set aside. The parted faces keep the boundary's repeat, with no larger reconstruction, and may keep part of the boundary. This sort missed its lab check, of clean boundaries in metals. The median of three of our higher-energy boundaries stood for a polycrystal. The energies were measured hot, and ours are at 0 K. Works of separation are unchecked."], "members": [{"member": "27.8°, Σ13 (431)[-111] symmetric tilt boundary"}, {"member": "38.2°, Σ7 (321)[-111] symmetric tilt boundary"}, {"member": "60.0°, Σ3 (112)[1-10] symmetric tilt boundary"}]}, {"quantity": "the excess volume, in Å³/Å²", "methods_and_checks": ["DFT at 0 K in the DFT code, on the lowest form that a search with potentials found, but for any that was set aside. The parted faces keep the boundary's repeat, with no larger reconstruction, and may keep part of the boundary. This sort missed its lab check, of clean boundaries in metals. The median of three of our higher-energy boundaries stood for a polycrystal. The energies were measured hot, and ours are at 0 K. Works of separation are unchecked."], "members": [{"member": "27.8°, Σ13 (431)[-111] symmetric tilt boundary"}, {"member": "38.2°, Σ7 (321)[-111] symmetric tilt boundary"}, {"member": "60.0°, Σ3 (112)[1-10] symmetric tilt boundary"}]}]}